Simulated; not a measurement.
{"formula": "Ta2Co3Si", "space_group": "P6_3/mmc", "property": "plasma frequency and Fermi velocity", "method": {"name": "r²SCAN", "program": "The DFT code and BoltzTraP2 26.3.1", "known_error": "In our tests on 28 metals, its plasma frequencies missed the measured ones by 13% in the median and were mostly too high, most of all in the magnets Fe and FeSn, at 1.7 and 2.6 times the measured."}, "notes": ["BoltzTraP2 interpolated the bands from 1820 irreducible k-points. The sums over the Fermi surface are at 300 K, without spin–orbit coupling. The plasma frequency is Drude's, unscreened. All electrons are taken to have one mean free path λ, which isn't calculated. Correlations that make electrons heavier are left out.", "These are the figures of the magnetic order that is given, and can change much with that order.", "The remaining notes are on the crystal's structure and ground state.", "r²SCAN puts the magnetic metals Cr, Fe and Co too low in energy beside many of their compounds, so one that has been made can seem unstable, most of all where that element is among its competing phases."], "caution": "The crystal's structure or ground state is in some doubt; see the notes after the results.", "structure": {"cell": {"a": 4.806, "c": 7.494}, "sites": [["Ta", "4f", "1/3", "2/3", 0.0599], ["Co", "6h", 0.8308, 0.6616, 0.25], ["Si", "2a", 0, 0, 0]], "relaxed_in": "r²SCAN", "starting_structure": "a calculated one from the Materials Project"}, "values": {"plasma_frequency_eV": 2.92, "rms_fermi_velocity_1e5_m_per_s": 2.09, "resistivity_times_mean_free_path_1e-16_ohm_m2": 13.7, "lowest_plasma_frequency_eV": 2.84, "highest_plasma_frequency_eV": 3.07, "resistivity_times_mean_free_path_along_best_axis_1e-16_ohm_m2": 12.5, "resistivity_times_mean_free_path_along_worst_axis_1e-16_ohm_m2": 14.4, "spin_polarisation_of_current_percent": -18}, "ground_state": {"method": "r²SCAN", "program": "dft", "energy_above_hull_meV_per_atom": 14, "magnetic_order": "ferromagnetic", "kind_of_order_is_decided_in_this_method": false}, "notes_on_the_results": {"notes": ["The plasma frequency is 2.84 eV in the ab plane and 3.07 along c, with a root mean square of 2.92.", "The resistivity times λ is 14.4 × 10⁻¹⁶ Ω m² in the ab plane and 12.5 along c, with a harmonic mean of 13.7.", "The mean plasma frequency is 1.87 eV for the majority spin and 2.25 eV for the minority spin, which add in squares. In these sums the two spins have 0.54 and 0.39 states per eV and atom, with root-mean-square velocities of 1.76 and 2.47 × 10⁵ m/s. With one relaxation time, the current's spin polarisation is 18%, in favour of the minority spin.", "The remaining notes are on the crystal's structure and ground state.", "The magnetic order is undecided, since the lowest states are too close to rank with confidence. DFT often gives a metal weak moments that the real one lacks, so this one's may not be real."]}, "run_times": {"this_property": ["r²SCAN single point with band energies, 13 runs (12 atoms, 700 k-points, spin-polarised): from 16 s (bands at 56 k-points) to 48 s (bands at 320 k-points) on 16 vCPUs (AMD EPYC), summing to 7.0 min.", "BoltzTraP2, band interpolation and Boltzmann transport, 5 runs (12 atoms): from 6 s (16 bands, 56 irreducible k-points) to 48 s (16 bands, 1,820 irreducible k-points) on 4 vCPUs (AMD EPYC), summing to 85 s.", "Together these used 1.9 vCPU-hours."]}}